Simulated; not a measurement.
{"subject": "A step of wet etching: the Zn–Se bond of Zn(OH)(H₂O)₂–SeH, attacked in water by Br₂, as an oxidant, with 3 further water molecules", "context": "The cluster is a free molecule that stands for one site of ZnSe, with no lattice to hold it. A metal starts with at most four neighbours here, fewer than it has in many solids, and so may react far more easily than its film. Its levels include its uptake of water, which is taken to be fast, so they aren't like for like with a nonmetal's. It can take up only the case's own few waters, which it shares with any second metal, so it may still have too few. The etchant is met in bromine water, and HBr with an oxidant. Clusters and etchants are crossed systematically, so this needn't be a workable etch, and one step's rate isn't a film's etch rate.", "cluster_smiles": "[OH][Zn:1](<-[OH2])(<-[OH2])[SeH:2]", "etchant_smiles": "[Br:3][Br:4]", "numbered_atoms": "1 is the centre, 2 leaves it, and 3 or an atom like it attacks, and parts from 4. Protons on N, O, S and halogens are free to move, so the names are of the starting forms.", "total_charge": 0, "method": {"search": "A learned potential (OrbMol-v2), with a correction for the solvent that we fitted to DFT, searched at random for the complexes, intermediates and saddles, with protons passing directly or by way of the other molecules. It kept only paths on which the named etchant breaks the named bond, though a water may bind the centre too, and which leave the cluster's other bonds whole. So an attack by another of the molecules, on another bond or on a capping group may be faster. Most of that search ran on a quicker network that we taught to copy the potential, which then refined the lowest. A second search tried more of the waters on each metal, and other ways of sharing them and their protons, at the minima and saddles of the likelier paths, and a third did so again at those that then seemed to decide the barrier. DFT converged those that seemed clearly lower, and ωB97M-V chose among them. B3LYP-D4 binds each of a metal's ligands about 10 kJ/mol more weakly than ωB97M-V. That, and its liking for H₃O⁺, were then allowed for in choosing those forms, the paths and the side wells. All structures are closed shells, so no path by way of radicals, or of the solid's own electrons and holes, was searched.", "structures_and_vibrations": "B3LYP-D4 in PySCF, in a C-PCM continuum of water with SMD's radii (but at least 2 Å for metals), then converged the lowest candidates, followed each saddle downhill to both its ends by relaxations in short steps, and gave the vibrations, by differences of its forces. Its basis is def2-SVP on H to F, and def2-TZVP on heavier atoms without the main groups' f functions, with diffuse functions on N, chalcogens and halogens. Every structure, vibration and energy here is from DFT or beyond. ", "energies": "Final energies are single points by PySCF, in the def2-TZVPD basis with density fitting, in SMD's continuum of water at 25 °C, with SMD18's radii for Br and I and at least 2 Å for each metal. Elements past Kr have def2's scalar-relativistic core potentials, and there is no other relativity, no spin–orbit coupling and no counterpoise correction. The second continuum is C-PCM, with 1.2 times the van der Waals radii (1.32 Å for H, and at least 2.4 Å for metals) and no surface tensions. The values in a vacuum are on the same structures. There most ions with two or more negative charges don't bind their last electrons, which only the basis holds in. CCSD(T) is a composite estimate of its basis limit in a vacuum, with ωB97M-V's solvation energy added: Hartree–Fock in quadruple zeta, MP2's correlation extrapolated from triple and quadruple zeta (both by PySCF), and Psi4's DLPNO-CCSD(T) less its local MP2 in triple zeta, with its normal cut-offs, but for a tight one on pairs and looser ones on triples. The bases are jun-cc-pV(n+d)Z for H, B to F and Al to Cl, cc-pwCVnZ for the d block, and aug-cc-pwCVnZ less its highest diffuse shell for the heavier p block, with core potentials from Cu on. The d block's outer cores and the heavier p block's d shells are correlated, and other cores are frozen. On 14 small reactions of ours, the local approximation was 0.014 eV (0.6% of their mean size) from canonical CCSD(T) on average, and at most 0.04 eV (3%), and bound every complex a little too weakly.", "charges_and_bond_orders": "Charges, Wiberg's bond orders (both in intrinsic atomic orbitals) and frontier levels are ωB97M-V's in SMD. Atoms are numbered by their lines in that point's own structure, and angles are in degrees.", "free_energies": "A free energy adds to each method's energy the zero-point and thermal terms of a rigid rotor and harmonic oscillator, with Grimme's free-rotor entropy for soft modes, at 1 mol/L. Each state is the lowest arrangement that was found for it, with no symmetry number or entropy of conformers, so values are for one bond. Changes of conformer and of hydrogen bonds, the moves of protons away from an intermediate's centre or within the reactants' and products' complexes, and a metal's uptake of water are all taken to be fast.", "barriers_and_rates": "The barrier is the largest rise in free energy along the path, from the separate reactants, their complex, or any intermediate that is reached before that rise's top. B3LYP-D4, with estimated thermal terms, judges which minima off the path are so reached. But where such a minimum seemed deep enough to raise the barrier, and its way in lay within about 30 kJ/mol of that top, ωB97M-V at 25 °C settles it for all methods. Every method's barrier is along the path that is lowest by ωB97M-V, which needn't be its own lowest. Rates are Eyring's, with no tunnelling or recrossing. The continuum is that of pure water at 25 °C at every temperature, which is a rough stand-in for a hot or concentrated bath, and its own entropy is counted in the energy. Bringing molecules together costs a gas's entropy here, so a barrier from the separate reactants probably grows too fast with temperature, by roughly 15 kJ/mol in 100 K, and these rates give no reliable activation energy."}, "known_errors": "These calculations missed their check against measurements, in every method. On 31 measured rates of molecules in water, ωB97M-V's barriers are 13 kJ/mol (17%) off on average, which is over a hundredfold in rate. It orders 49 of 53 clearly different pairs of molecules' rates rightly, but its differences are about as far off as the measured ones are large. Against 19 etch rates of Si, Ge and their compounds, each taken as one site's barrier, it's 27 kJ/mol (30%) off, and orders only 16 of 21 clear pairs rightly, so it doesn't predict selectivities. Its 22 activation energies are 30 kJ/mol (51%) too low on average. No molecule tested an oxidation, fluoride's attack on Si, or any bond of Si or Ge but Si–O, and nothing tested HfO₂, ZrO₂, a low-k film or any III–V compound but AlN. For metals, ωB97M-V's barriers are 15 kJ/mol (29%) too low on average for eight exchanges on dissolved Al and Ga. Against nine etch rates of metals' oxides they are 44 (54%) too low, and order only 8 of 14 clear pairs rightly. The products' complex is the lowest oxidised form that was found, which may lie further steps beyond the last saddle. In our own tests, three new searches in place of the one, with an earlier and less thorough way of following them up, moved 102 barriers by 4 kJ/mol (6%) on average, 13 of them by over 10, and by at most 26. Converging and vibrating the structures again in a triple-zeta basis on every atom moved 21 smaller cases' barriers by 1.2 kJ/mol (1.4%) on average, and by at most 4. The forces leave out the grid's response. Adding it, on a finer grid, moved 34 structures' free energies by 0.3 kJ/mol on average (0.4% of a typical barrier), and by at most 3.", "separate_reactants": {"about": "The zero of every level is the cluster alone at 1 mol/L, and the etchant together with its waters at 1 mol/L, each in the continuum. Its metal has taken up no more water there, so the other levels include any that it then binds.", "cluster": {"centre": "Zn2", "centre's_charge": 1.45, "centre's_neighbours": [{"atoms": "Zn2–Se5", "group": "SeH, which leaves", "length_ang": 2.398, "bond_order": 0.39, "charge": -0.79}, {"atoms": "Zn2–O1", "group": "OH", "length_ang": 1.905, "bond_order": 0.23, "charge": -1.22, "hydrogen_bonds_accepted": 0, "angle_from_the_leaving_atom": 133}, {"atoms": "Zn2–O3", "group": "OH₂", "length_ang": 2.131, "bond_order": 0.09, "charge": -0.81, "hydrogen_bonds_accepted": 0, "angle_from_the_leaving_atom": 108}, {"atoms": "Zn2–O4", "group": "OH₂", "length_ang": 2.133, "bond_order": 0.09, "charge": -0.81, "hydrogen_bonds_accepted": 0, "angle_from_the_leaving_atom": 113}], "highest_filled_eV": -8.636, "lowest_empty_eV": 0.662, "imaginary_modes_counted_as_real_per_cm": ["38i"]}, "etchant_with_its_waters": {"molecules": "Br₂ + 3 H₂O", "highest_filled_eV": -10.141}}, "mechanism": "oxidation in several steps", "lowest_path_found": [{"point": "the reactants' complex", "molecules": "SeZnH₆O₃ + Br₂ + 3 H₂O", "free_energy_at_25_C_kJ_per_mol": {"ωB97M-V": 6.9, "PBE0-D3(BJ)": -5.5, "r²SCAN-D4": -7.4, "LC-ωPBE-D3(BJ)": 4.6, "ωB97M-V in C-PCM": -7.4}, "energy_without_thermal_terms_by_ωB97M-V_kJ_per_mol": -69.1, "centre": "Zn2", "centre's_charge": 1.46, "centre's_neighbours": [{"atoms": "Zn2–Se5", "group": "SeH, which leaves", "length_ang": 2.405, "bond_order": 0.38, "charge": -0.8}, {"atoms": "Zn2–O1", "group": "OH", "length_ang": 1.931, "bond_order": 0.2, "charge": -1.1, "hydrogen_bonds_accepted": 1, "angle_from_the_leaving_atom": 126}, {"atoms": "Zn2–O3", "group": "OH₂", "length_ang": 2.115, "bond_order": 0.1, "charge": -0.81, "hydrogen_bonds_accepted": 0, "angle_from_the_leaving_atom": 110}, {"atoms": "Zn2–O4", "group": "OH₂", "length_ang": 2.071, "bond_order": 0.11, "charge": -0.85, "hydrogen_bonds_accepted": 0, "angle_from_the_leaving_atom": 112}]}, {"point": "saddle 1", "what": "Between the two ends of its descents, Se5–Br6 forms.", "unstable_mode_per_cm": "71i", "that_mode_mostly_changes": ["Se5–Br6"], "free_energy_at_25_C_kJ_per_mol": {"ωB97M-V": 11.3, "PBE0-D3(BJ)": 1.2, "r²SCAN-D4": 0.3, "LC-ωPBE-D3(BJ)": 8.4, "ωB97M-V in C-PCM": -4.3}, "energy_without_thermal_terms_by_ωB97M-V_kJ_per_mol": -64.3, "centre": "Zn2", "centre's_charge": 1.46, "centre's_neighbours": [{"atoms": "Zn2–Se5", "group": "SeH, which leaves", "length_ang": 2.411, "bond_order": 0.37, "charge": -0.79}, {"atoms": "Zn2–O1", "group": "OH", "length_ang": 1.933, "bond_order": 0.21, "charge": -1.09, "hydrogen_bonds_accepted": 1, "angle_from_the_leaving_atom": 127}, {"atoms": "Zn2–O3", "group": "OH₂", "length_ang": 2.071, "bond_order": 0.11, "charge": -0.85, "hydrogen_bonds_accepted": 0, "angle_from_the_leaving_atom": 112}, {"atoms": "Zn2–O4", "group": "OH₂", "length_ang": 2.081, "bond_order": 0.1, "charge": -0.84, "hydrogen_bonds_accepted": 0, "angle_from_the_leaving_atom": 106}], "other_changing_bonds": [{"atoms": "Se5–Br6", "length_ang": 3.853, "bond_order": 0}]}, {"point": "intermediate 1", "what": "an intermediate with the bond whole, and no new group other than water on the metal", "molecules": "SeZnH₆O₃Br₂ + 3 H₂O", "free_energy_at_25_C_kJ_per_mol": {"ωB97M-V": -46.8, "PBE0-D3(BJ)": -76.4, "r²SCAN-D4": -84.5, "LC-ωPBE-D3(BJ)": -44.5, "ωB97M-V in C-PCM": -54.9}, "energy_without_thermal_terms_by_ωB97M-V_kJ_per_mol": -130.7, "centre": "Zn2", "centre's_charge": 1.5, "centre's_neighbours": [{"atoms": "Zn2–Se5", "group": "SeH(Br), which leaves", "length_ang": 2.497, "bond_order": 0.27, "charge": -0.06}, {"atoms": "Zn2–O1", "group": "OH", "length_ang": 1.93, "bond_order": 0.22, "charge": -1.04, "hydrogen_bonds_accepted": 2, "angle_from_the_leaving_atom": 118}, {"atoms": "Zn2–O3", "group": "OH₂", "length_ang": 2.028, "bond_order": 0.14, "charge": -0.85, "hydrogen_bonds_accepted": 0, "angle_from_the_leaving_atom": 106}, {"atoms": "Zn2–O4", "group": "OH₂", "length_ang": 2.057, "bond_order": 0.13, "charge": -0.84, "hydrogen_bonds_accepted": 0, "angle_from_the_leaving_atom": 115}], "imaginary_modes_counted_as_real_per_cm": ["12i"]}, {"point": "saddle 2", "what": "Between the two ends of its descents, Zn2–Se5 breaks and Br6–Br7 breaks.", "unstable_mode_per_cm": "43i", "that_mode_mostly_changes": ["Zn2–Se5"], "free_energy_at_25_C_kJ_per_mol": {"ωB97M-V": -55.4, "PBE0-D3(BJ)": -55.4, "r²SCAN-D4": -60.0, "LC-ωPBE-D3(BJ)": -47.8, "ωB97M-V in C-PCM": -61.4}, "energy_without_thermal_terms_by_ωB97M-V_kJ_per_mol": -141.1, "note": "By ωB97M-V, with the thermal terms, it lies under a neighbouring minimum, and so is no barrier from that side.", "centre": "Zn2", "centre's_charge": 1.54, "centre's_neighbours": [{"atoms": "Zn2–Se5", "group": "SeH(Br), which leaves", "length_ang": 3.082, "bond_order": 0.06, "charge": 0.04}, {"atoms": "Zn2–O1", "group": "OH₂", "length_ang": 2.102, "bond_order": 0.13, "charge": -0.82, "hydrogen_bonds_accepted": 0, "angle_from_the_leaving_atom": 75}, {"atoms": "Zn2–O3", "group": "OH", "length_ang": 1.9, "bond_order": 0.26, "charge": -1.21, "hydrogen_bonds_accepted": 0, "angle_from_the_leaving_atom": 106}, {"atoms": "Zn2–O4", "group": "OH₂", "length_ang": 2.097, "bond_order": 0.13, "charge": -0.84, "hydrogen_bonds_accepted": 0, "angle_from_the_leaving_atom": 133}, {"atoms": "Zn2–O9", "group": "OH₂", "length_ang": 2.096, "bond_order": 0.13, "charge": -0.82, "hydrogen_bonds_accepted": 0, "angle_from_the_leaving_atom": 80}], "other_changing_bonds": [{"atoms": "Br6–Br7", "length_ang": 3.212, "bond_order": 0.05}]}, {"point": "the products' complex", "molecules": "SeZnH₆O₃Br₂ + 3 H₂O", "free_energy_at_25_C_kJ_per_mol": {"ωB97M-V": -120.0, "PBE0-D3(BJ)": -133.1, "r²SCAN-D4": -133.9, "LC-ωPBE-D3(BJ)": -122.5, "ωB97M-V in C-PCM": -130.7}, "energy_without_thermal_terms_by_ωB97M-V_kJ_per_mol": -196.3, "centre": "Zn2", "centre's_charge": 1.5, "centre's_neighbours": [{"atoms": "Zn2–Se5", "group": "SeH(Br)(Br), which leaves", "length_ang": 3.683, "bond_order": 0, "charge": 0.09}, {"atoms": "Zn2–O1", "group": "OH", "length_ang": 1.928, "bond_order": 0.21, "charge": -1.04, "hydrogen_bonds_accepted": 2}, {"atoms": "Zn2–O3", "group": "OH₂", "length_ang": 2.025, "bond_order": 0.14, "charge": -0.85, "hydrogen_bonds_accepted": 0}, {"atoms": "Zn2–O4", "group": "OH₂", "length_ang": 2.07, "bond_order": 0.12, "charge": -0.84, "hydrogen_bonds_accepted": 0}, {"atoms": "Zn2–Br6", "group": "Br(Se)", "length_ang": 2.428, "bond_order": 0.28, "charge": -0.67, "hydrogen_bonds_accepted": 0}]}], "barrier": {"at_25_C_kJ_per_mol": {"ωB97M-V": 11.3, "r²SCAN-D4": 24.5, "LC-ωPBE-D3(BJ)": 8.4}, "range_over_the_methods_kJ_per_mol": 21.4, "that_range_as_percent_of_ωB97M-V's_barrier": 189, "by_ωB97M-V_it_runs": "from the separate reactants to saddle 1", "its_parts_by_ωB97M-V_kJ_per_mol": {"energy_in_a_vacuum": -176.6, "the_continuum": 112.4, "zero_point_energy": 10.5, "thermal_enthalpy": -7.1, "minus_T_times_entropy": 72.2}, "the_same_rise_by_the_structures'_B3LYP-D4_kJ_per_mol": 0.2}, "rates": [{"celsius": 25, "barrier_by_ωB97M-V_kJ_per_mol": 11.3, "log10_of_the_rate_per_second_with_1_mol_per_L_of_etchant": {"ωB97M-V": 10.8, "PBE0-D3(BJ)": 9.1, "r²SCAN-D4": 8.5, "LC-ωPBE-D3(BJ)": 11.3, "ωB97M-V in C-PCM": 12.3}}, {"celsius": 80, "barrier_by_ωB97M-V_kJ_per_mol": 24.6, "log10_of_the_rate_per_second_with_1_mol_per_L_of_etchant": {"ωB97M-V": 9.2, "PBE0-D3(BJ)": 9.8, "r²SCAN-D4": 9.2, "LC-ωPBE-D3(BJ)": 9.7, "ωB97M-V in C-PCM": 11.5}}], "another_path": {"mechanism": "oxidation in several steps", "points": ["the reactants' complex", "saddle 1", "intermediate 1", {"point": "held point 1", "what": "No lower saddle was found for this part, in which Br6–Br7 breaks. In its place this is the structure relaxed with Br6–Br7 held apart, from which DFT falls to the bonded side when it's let go.", "force_left_on_that_bond_eV_per_ang": 0.07, "free_energy_at_25_C_kJ_per_mol": {"ωB97M-V": -58.7, "PBE0-D3(BJ)": -66.8, "r²SCAN-D4": -61.5, "LC-ωPBE-D3(BJ)": -63.0, "ωB97M-V in C-PCM": -58.3}, "energy_without_thermal_terms_by_ωB97M-V_kJ_per_mol": -139.3, "note": "By ωB97M-V, with the thermal terms, it lies under a neighbouring minimum, and so is no barrier from that side.", "centre": "Zn2", "centre's_charge": 1.52, "centre's_neighbours": [{"atoms": "Zn2–Se5", "group": "SeH(Br), which leaves", "length_ang": 2.623, "bond_order": 0.18, "charge": 0.12}, {"atoms": "Zn2–O1", "group": "OH", "length_ang": 1.89, "bond_order": 0.26, "charge": -1.2, "hydrogen_bonds_accepted": 0, "angle_from_the_leaving_atom": 111}, {"atoms": "Zn2–O3", "group": "OH₂", "length_ang": 1.997, "bond_order": 0.16, "charge": -0.86, "hydrogen_bonds_accepted": 0, "angle_from_the_leaving_atom": 107}, {"atoms": "Zn2–O4", "group": "OH₂", "length_ang": 2.028, "bond_order": 0.13, "charge": -0.85, "hydrogen_bonds_accepted": 0, "angle_from_the_leaving_atom": 99}], "other_changing_bonds": [{"atoms": "Br6–Br7", "length_ang": 3.998, "bond_order": 0}]}, {"point": "intermediate 2", "what": "an intermediate with the bond whole, and no new group other than water on the metal, after the oxidant has split", "molecules": "SeZnH₁₀O₅Br⁺ + Br⁻ + H₂O", "free_energy_at_25_C_kJ_per_mol": {"ωB97M-V": -89.3, "PBE0-D3(BJ)": -86.1, "r²SCAN-D4": -90.4, "LC-ωPBE-D3(BJ)": -86.3, "ωB97M-V in C-PCM": -96.7}, "energy_without_thermal_terms_by_ωB97M-V_kJ_per_mol": -167.0, "centre": "Zn2", "centre's_charge": 1.54, "centre's_neighbours": [{"atoms": "Zn2–Se5", "group": "SeH(Br), which leaves", "length_ang": 2.992, "bond_order": 0.07, "charge": 0.09}, {"atoms": "Zn2–O1", "group": "OH", "length_ang": 1.958, "bond_order": 0.22, "charge": -1.1, "hydrogen_bonds_accepted": 1, "angle_from_the_leaving_atom": 92}, {"atoms": "Zn2–O3", "group": "OH₂", "length_ang": 2.129, "bond_order": 0.12, "charge": -0.81, "hydrogen_bonds_accepted": 0, "angle_from_the_leaving_atom": 82}, {"atoms": "Zn2–O4", "group": "OH₂", "length_ang": 2.172, "bond_order": 0.1, "charge": -0.83, "hydrogen_bonds_accepted": 0, "angle_from_the_leaving_atom": 83}, {"atoms": "Zn2–O8", "group": "OH₂", "length_ang": 2.147, "bond_order": 0.1, "charge": -0.81, "hydrogen_bonds_accepted": 0, "angle_from_the_leaving_atom": 169}, {"atoms": "Zn2–O9", "group": "OH₂", "length_ang": 2.165, "bond_order": 0.1, "charge": -0.81, "hydrogen_bonds_accepted": 0, "angle_from_the_leaving_atom": 89}]}, {"point": "held point 2", "what": "No lower saddle was found for this part, in which Se5–Br7 forms. In its place this is the structure relaxed with Se5–Br7 held apart, from which DFT falls to the bonded side when it's let go.", "force_left_on_that_bond_eV_per_ang": 0.09, "free_energy_at_25_C_kJ_per_mol": {"ωB97M-V": -77.0, "PBE0-D3(BJ)": -77.5, "r²SCAN-D4": -77.8, "LC-ωPBE-D3(BJ)": -74.0, "ωB97M-V in C-PCM": -84.2}, "energy_without_thermal_terms_by_ωB97M-V_kJ_per_mol": -161.6, "centre": "Zn2", "centre's_charge": 1.54, "centre's_neighbours": [{"atoms": "Zn2–Se5", "group": "SeH(Br), which leaves", "length_ang": 3.099, "bond_order": 0.06, "charge": 0.11}, {"atoms": "Zn2–O1", "group": "OH", "length_ang": 1.901, "bond_order": 0.26, "charge": -1.1, "hydrogen_bonds_accepted": 1, "angle_from_the_leaving_atom": 94}, {"atoms": "Zn2–O4", "group": "OH₂", "length_ang": 2.062, "bond_order": 0.13, "charge": -0.83, "hydrogen_bonds_accepted": 0, "angle_from_the_leaving_atom": 79}, {"atoms": "Zn2–O9", "group": "OH₂", "length_ang": 2.044, "bond_order": 0.15, "charge": -0.81, "hydrogen_bonds_accepted": 0, "angle_from_the_leaving_atom": 80}, {"atoms": "Zn2–O10", "group": "OH₂", "length_ang": 2.126, "bond_order": 0.1, "charge": -0.83, "hydrogen_bonds_accepted": 0, "angle_from_the_leaving_atom": 168}], "other_changing_bonds": [{"atoms": "Se5–Br7", "length_ang": 3.997, "bond_order": 0}], "other_imaginary_modes_counted_as_real_per_cm": ["11i"]}, {"point": "intermediate 3", "what": "an intermediate with the bond whole, and no new group other than water on the metal, after the oxidant has split", "molecules": "SeZnH₆O₃Br₂ + 3 H₂O", "free_energy_at_25_C_kJ_per_mol": {"ωB97M-V": -92.0, "PBE0-D3(BJ)": -121.3, "r²SCAN-D4": -123.4, "LC-ωPBE-D3(BJ)": -94.8, "ωB97M-V in C-PCM": -97.4}, "energy_without_thermal_terms_by_ωB97M-V_kJ_per_mol": -170.8, "centre": "Zn2", "centre's_charge": 1.51, "centre's_neighbours": [{"atoms": "Zn2–Se5", "group": "SeH(Br)(Br), which leaves", "length_ang": 2.572, "bond_order": 0.21, "charge": 0.12}, {"atoms": "Zn2–O1", "group": "OH₂", "length_ang": 2.018, "bond_order": 0.14, "charge": -0.85, "hydrogen_bonds_accepted": 0, "angle_from_the_leaving_atom": 106}, {"atoms": "Zn2–O3", "group": "OH₂", "length_ang": 2.034, "bond_order": 0.13, "charge": -0.84, "hydrogen_bonds_accepted": 0, "angle_from_the_leaving_atom": 102}, {"atoms": "Zn2–O4", "group": "OH", "length_ang": 1.901, "bond_order": 0.25, "charge": -1.1, "hydrogen_bonds_accepted": 1, "angle_from_the_leaving_atom": 116}]}, {"point": "saddle 3", "what": "Between the two ends of its descents, Zn2–Br7 forms and Zn2–Se5 breaks.", "unstable_mode_per_cm": "24i", "that_mode_mostly_changes": ["Zn2–Se5", "Zn2–Br7"], "free_energy_at_25_C_kJ_per_mol": {"ωB97M-V": -89.5, "PBE0-D3(BJ)": -106.6, "r²SCAN-D4": -110.6, "LC-ωPBE-D3(BJ)": -86.2, "ωB97M-V in C-PCM": -99.0}, "energy_without_thermal_terms_by_ωB97M-V_kJ_per_mol": -169.5, "centre": "Zn2", "centre's_charge": 1.5, "centre's_neighbours": [{"atoms": "Zn2–Se5", "group": "SeH(Br)(Br), which leaves", "length_ang": 2.746, "bond_order": 0.11, "charge": 0.1}, {"atoms": "Zn2–O1", "group": "OH", "length_ang": 1.924, "bond_order": 0.23, "charge": -1.11, "hydrogen_bonds_accepted": 1, "angle_from_the_leaving_atom": 115}, {"atoms": "Zn2–O3", "group": "OH₂", "length_ang": 2.106, "bond_order": 0.12, "charge": -0.83, "hydrogen_bonds_accepted": 0, "angle_from_the_leaving_atom": 132}, {"atoms": "Zn2–O4", "group": "OH₂", "length_ang": 2.077, "bond_order": 0.12, "charge": -0.85, "hydrogen_bonds_accepted": 0, "angle_from_the_leaving_atom": 90}, {"atoms": "Zn2–Br7", "group": "Br(Se)", "length_ang": 2.596, "bond_order": 0.17, "charge": -0.65, "hydrogen_bonds_accepted": 0, "angle_from_the_leaving_atom": 65}]}, "the products' complex"], "barrier_at_25_C_kJ_per_mol": {"ωB97M-V": 12.3, "PBE0-D3(BJ)": 14.7, "r²SCAN-D4": 22.9, "LC-ωPBE-D3(BJ)": 12.3, "ωB97M-V in C-PCM": 12.5}}, "net_reaction": {"about": "That bond's reaction with the neutral reagent, between separate molecules in the continuum with no explicit water, each at 1 mol/L but for water, which is pure. The path's own products may differ from these, as by taking up water. Against eight measured equilibria, ωB97M-V's net reactions are 28 kJ/mol (109%) too favourable for the four in which HF replaces a borate's OH, and 6 (47%) off on average for the rest.", "smiles": "BrBr + [OH][Zn](<-[OH2])(<-[OH2])[SeH] >> [OH][Zn](<-[OH2])(<-[OH2])[Br] + [SeH]Br", "free_energy_at_25_C_kJ_per_mol": {"ωB97M-V": -122.8, "PBE0-D3(BJ)": -119.5, "r²SCAN-D4": -120.7, "LC-ωPBE-D3(BJ)": -120.6, "CCSD(T)": -119.8, "ωB97M-V in C-PCM": -115.6}, "energy_without_thermal_terms_by_ωB97M-V_kJ_per_mol": -121.9}, "other_saddles_or_held_points": {"about": "These are the structures' own B3LYP-D4 energies, with no thermal terms, above the reactants' complex. None is on the paths above.", "list": [{"between": ["the products' complex", "intermediate 2"], "is_a_saddle": true, "energy_kJ_per_mol": -71.1, "changing_bonds_ang": ["Zn–Se 3.21"]}, {"between": ["the products' complex", "intermediate 1"], "is_a_saddle": true, "energy_kJ_per_mol": -51.8, "changing_bonds_ang": ["Zn–Se 3.03", "O–Se 3.34", "Br–Br 4.70"]}]}, "starts_in_the_search": 7204, "doubts": ["Some of these results are doubtful; see the notes after them."], "series": ["Zn(OH)(H₂O)₂ bound to a chalcogen, in which what changes is the group that leaves", "Zn(OH)(H₂O)₂–SeH with each etchant"], "structures_ang": {"the separate cluster": ["O 2.259 0.227 -0.481", "Zn 0.354 0.201 -0.507", "O -0.163 -1.803 -0.001", "O -0.027 0.871 1.482", "Se -1.268 1.005 -2.080", "H 2.617 0.346 -1.372", "H 0.224 -2.115 0.835", "H -1.119 -1.958 0.085", "H 0.487 1.660 1.720", "H -0.955 1.113 1.643", "H -2.409 0.454 -1.324"], "the reactants' complex": ["O 0.998 -1.314 1.006", "Zn -0.833 -1.362 0.394", "O -0.768 -0.289 -1.428", "O -1.820 0.124 1.444", "Se -2.187 -3.332 0.123", "Br 0.547 -1.809 -3.081", "Br 1.778 -3.202 -4.558", "O -0.217 2.064 2.272", "O 0.681 1.874 -1.331", "O 1.910 1.083 0.920", "H 1.539 -1.975 0.552", "H -1.638 -0.085 -1.809", "H -0.240 0.577 -1.417", "H -1.242 0.875 1.778", "H -2.310 -0.206 2.214", "H -3.381 -2.573 -0.293", "H -0.460 2.922 1.892", "H 0.632 1.811 1.826", "H 1.261 1.661 -0.553", "H 1.277 1.921 -2.095", "H 2.838 1.137 1.187", "H 1.634 0.096 0.954"], "saddle 1": ["O 0.750 -1.549 0.536", "Zn -1.109 -1.034 0.414", "O -1.457 0.194 2.045", "O -1.196 0.467 -1.025", "Se -2.978 -2.486 -0.047", "Br -1.081 -1.551 -3.268", "Br -0.402 -2.479 -5.337", "O 0.621 1.779 2.473", "O 0.987 1.933 -1.342", "O 2.198 0.568 0.638", "H 0.990 -2.162 -0.174", "H -1.644 -0.287 2.866", "H -0.690 0.811 2.247", "H -0.397 1.055 -1.171", "H -1.980 1.037 -1.029", "H -2.140 -3.674 -0.287", "H 0.444 2.681 2.165", "H 1.284 1.409 1.834", "H 1.399 1.773 -2.204", "H 1.570 1.476 -0.681", "H 1.694 -0.323 0.580", "H 3.135 0.362 0.766"], "intermediate 1": ["O 0.827 -0.358 1.120", "Zn -1.020 -0.273 0.566", "O -1.322 0.984 -0.996", "O -1.932 0.813 2.055", "Se -2.181 -2.400 -0.036", "Br -0.948 -2.358 -2.205", "Br 0.521 -1.938 -4.639", "O 0.383 1.068 3.345", "O 0.640 0.909 -2.727", "O 2.475 0.513 -0.773", "H 1.077 -1.268 1.342", "H -1.432 1.911 -0.732", "H -0.592 0.971 -1.699", "H -1.196 1.023 2.699", "H -2.617 0.342 2.557", "H -1.197 -3.253 0.659", "H 0.723 0.553 2.558", "H 0.807 1.938 3.292", "H 0.604 0.119 -3.305", "H 1.382 0.736 -2.090", "H 1.880 0.156 -0.046", "H 3.117 -0.191 -0.946"], "saddle 2": ["O -1.556 1.391 0.903", "Zn -1.455 -0.209 -0.458", "O -3.205 -0.794 -0.911", "O -0.305 -1.264 0.944", "Se -0.946 2.321 -2.142", "Br 3.565 0.957 0.828", "Br 1.184 2.000 -1.059", "O 1.977 -1.622 -0.542", "O -0.251 -1.005 -1.977", "O 0.639 0.849 2.424", "H -0.810 1.359 1.553", "H -3.862 -0.398 -0.321", "H 1.536 0.963 2.029", "H 0.523 -1.587 0.517", "H 0.014 -0.649 1.647", "H -0.513 1.741 -3.428", "H 2.542 -0.893 -0.191", "H -2.372 1.367 1.428", "H 0.632 -1.280 -1.627", "H -0.646 -1.804 -2.363", "H 2.558 -2.392 -0.637", "H 0.751 0.949 3.382"], "the products' complex": ["O -0.337 0.235 -1.190", "Zn -0.283 -1.232 0.059", "O 1.492 -2.207 0.065", "O -0.207 -0.155 1.826", "Se -3.849 -0.506 0.621", "Br -2.077 -2.868 0.107", "Br -5.071 1.625 0.795", "O 3.432 -0.466 -0.117", "O 2.040 1.312 -1.582", "O -1.019 2.095 0.608", "H -0.847 0.043 -1.989", "H 1.634 -2.772 0.842", "H 2.991 0.239 -0.668", "H -0.553 0.751 1.590", "H -0.778 -0.489 2.536", "H -3.296 -0.118 -0.686", "H 4.184 -0.774 -0.645", "H 2.285 -1.580 0.014", "H 2.001 2.199 -1.195", "H 1.117 0.930 -1.467", "H -0.882 1.516 -0.194", "H -1.978 2.221 0.670"], "held point 1": ["O -0.637 -0.332 -3.719", "Zn -0.066 0.146 -1.982", "O -0.962 -0.604 -0.363", "O -0.086 2.153 -1.691", "Se 2.507 -0.267 -1.685", "Br 0.336 -1.805 3.739", "Br 2.590 -0.619 0.658", "O 0.639 2.733 0.761", "O -0.237 -2.957 0.667", "O -0.773 0.722 1.979", "H -0.758 -1.290 -3.787", "H -0.930 -0.049 0.462", "H -0.700 -1.521 -0.061", "H 0.166 2.431 -0.754", "H -0.936 2.577 -1.888", "H 2.410 -1.705 -2.010", "H 0.324 3.591 1.085", "H 0.170 2.058 1.306", "H -0.043 -2.687 1.596", "H -0.980 -3.576 0.741", "H -1.619 0.986 2.374", "H -0.414 0.016 2.574"], "intermediate 2": ["O -0.089 -1.665 -1.018", "Zn -0.449 -0.024 -0.013", "O -0.644 1.768 1.119", "O 0.159 1.303 -1.622", "Se 2.419 0.250 0.795", "Br 2.933 -2.015 1.296", "Br 0.470 0.994 4.118", "O -2.535 0.159 -0.486", "O -0.851 -1.006 1.873", "O 1.417 -0.703 -2.900", "H 0.316 -2.341 -0.457", "H -0.136 2.498 0.729", "H 1.082 -0.988 -3.763", "H 0.636 0.712 -2.265", "H -0.594 1.672 -2.109", "H 1.932 0.551 2.178", "H -2.851 1.075 -0.555", "H -0.515 -1.916 1.904", "H -2.779 -0.261 -1.327", "H -0.461 -0.552 2.659", "H 0.868 -1.208 -2.211", "H -0.327 1.697 2.053"], "held point 2": ["O -0.642 -1.832 -0.684", "Zn -0.122 -0.487 0.555", "O -0.844 -0.445 -2.942", "O 1.114 1.009 -0.143", "Se 2.656 -1.759 1.071", "Br 2.430 -3.823 -0.106", "Br 2.278 1.825 2.799", "O -0.881 1.976 -1.746", "O -0.055 -0.384 2.595", "O -1.874 0.711 0.430", "H 0.004 -2.550 -0.752", "H -0.778 -1.023 -2.122", "H -1.723 1.338 -0.321", "H -1.134 2.721 -2.311", "H 1.508 1.504 0.615", "H 2.323 -2.353 2.380", "H 0.577 1.637 -0.681", "H 0.636 0.287 2.850", "H -0.905 1.157 -2.314", "H -0.887 -0.068 2.987", "H -2.012 1.266 1.215", "H -1.670 -0.707 -3.375"], "intermediate 3": ["O 0.317 1.109 -1.060", "Zn -0.465 0.156 0.538", "O -2.375 0.852 0.473", "O 0.466 0.457 2.168", "Se -0.765 -2.298 -0.168", "Br -0.661 -1.602 -2.796", "Br -0.646 -3.018 2.309", "O 3.054 0.388 1.706", "O 2.906 1.373 -0.789", "O -3.455 0.144 -1.842", "H 0.141 0.591 -1.869", "H -2.927 0.544 1.210", "H -2.849 0.580 -0.369", "H 3.399 0.786 -1.382", "H 0.252 -0.252 2.793", "H 0.676 -2.575 -0.291", "H 3.483 0.986 2.336", "H 2.070 0.413 1.935", "H 3.051 1.007 0.128", "H -4.226 -0.440 -1.761", "H -2.767 -0.409 -2.262", "H 1.323 1.208 -1.004"], "saddle 3": ["O -1.196 -1.858 -0.479", "Zn -0.563 -0.523 0.753", "O -1.487 1.346 0.452", "O 1.088 0.204 -0.276", "Se 1.093 -1.468 2.729", "Br 3.413 -2.150 2.093", "Br -1.673 -0.831 3.079", "O -0.501 1.631 -2.028", "O 3.006 1.354 1.246", "O -1.505 -0.722 -2.831", "H -1.994 -2.296 -0.150", "H -2.454 1.333 0.526", "H -2.450 -0.698 -3.043", "H 0.794 0.831 -0.973", "H 1.765 0.674 0.279", "H 0.608 -2.847 2.548", "H -0.903 0.826 -2.460", "H 2.660 1.811 2.030", "H -0.481 2.335 -2.694", "H 3.500 0.597 1.604", "H -1.442 -1.188 -1.934", "H -1.277 1.639 -0.473"]}, "notes_on_the_results": {"doubts": ["For saddle 3: the surface is so flat that the vibrations don't confirm it as a saddle."]}, "run_times": ["search by a learned potential (OrbMol-v2) plus a model of solvation, 7 runs (11 to 22 atoms): 84 to 1,733 s each on 16 vCPUs (AMD EPYC, Intel Xeon).", "convergence of saddles, with the descents to their ends, by B3LYP-D4 in C-PCM water, in PySCF, 21 runs (22 atoms): 189 to 2,064 s each on 8 vCPUs (AMD EPYC, Intel Xeon).", "relaxation of the lowest candidates by B3LYP-D4 in C-PCM water, in PySCF, 7 runs (22 atoms): 224 to 999 s each on 8 vCPUs (AMD EPYC).", "vibrations by B3LYP-D4 in C-PCM water, in PySCF, 11 runs (22 atoms): 899 to 1,300 s each on 16 vCPUs (AMD EPYC, Intel Xeon).", "def2-TZVPD single points in PySCF, in four functionals in SMD water, and in ωB97M-V also in C-PCM and a vacuum, 15 runs (22 atoms): 435 to 838 s each on 8 vCPUs (AMD EPYC, Intel Xeon).", "relaxed scan of a bond by B3LYP-D4 in C-PCM water, in PySCF (22 atoms): 691 s on 8 vCPUs (AMD EPYC).", "relaxation of the lowest candidates by B3LYP-D4 in C-PCM water, in PySCF, 6 runs (2 to 11 atoms): 14 to 268 s each on 4 vCPUs (AMD EPYC).", "vibrations by B3LYP-D4 in C-PCM water, in PySCF, 5 runs (2 to 11 atoms): 10 to 327 s each on 4 vCPUs (AMD EPYC).", "search by a learned potential (OrbMol-v2) plus a model of solvation, 3 runs (2 to 10 atoms): 11 to 236 s each on 4 vCPUs (AMD EPYC, Intel Xeon).", "def2-TZVPD single points in PySCF, in four functionals in SMD water, and in ωB97M-V also in C-PCM and a vacuum, 5 runs (2 to 11 atoms): 29 to 155 s each on 4 vCPUs (AMD EPYC)."]}